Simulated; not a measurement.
{"formula": "Rb4OF2", "space_group": "Pbam", "property": "Bader charges", "method": {"name": "r²SCAN+rVV10, with Bader's analysis of the density", "program": "our DFT code", "known_error": "In our tests on over 100 crystals, our DFT code's and VASP's mean charges of an element differed by 0.01 e in the median, and by about 0.3 e at most, in perchlorates, where our DFT code's match a calculation with all the electrons."}, "notes": ["A Bader charge is not an oxidation state: in a salt it's usually smaller, and in an alloy it also counts how the atoms share the space.", "Our own script averages the atoms' charges, and gives any maximum of the density on a bond between two like atoms of a non-metal or metalloid to those atoms.", "The remaining notes are on the crystal's structure and ground state.", "The gap in r²SCAN+rVV10 is typically 20 to 30% too narrow, by our tests."], "values": {"mean_charges_e": {"Rb": 0.81, "O": -1.48, "F": -0.89}, "mean_basin_volumes_Å3": {"Rb": 26.4, "O": 20.2, "F": 18.4}}, "structure": {"cell": {"a": 6.962, "b": 11.497, "c": 4.138}, "sites": [["Rb", "4g", 0.1416, 0.2137, 0], ["Rb", "4h", 0.2453, 0.9598, 0.5], ["O", "2a", 0, 0, 0], ["F", "4h", 0.0838, 0.6875, 0.5]], "relaxed_in": "r²SCAN+rVV10", "starting_structure": "a calculated one from the Alexandria database"}, "ground_state": {"method": "r²SCAN+rVV10", "program": "our DFT code", "energy_above_hull_meV_per_atom": 15, "magnetic_order": "none"}, "notes_on_the_results": {"notes": ["The basins leave out 2% of the cell, where the density is under 0.001 electrons per bohr³."]}, "run_times": {"this_property": ["Our DFT code, r²SCAN+rVV10 single point with Bader charges (14 atoms, 112 k-points): 41 s on 4 vCPUs (Intel Xeon)."]}}